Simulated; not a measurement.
{"formula": "C4H8CdCl2N8", "space_group": "P2_1/c", "property": "band gap under pressure", "method": {"name": "r²SCAN+rVV10, from cells of slightly less and more volume with the shape and atoms relaxed, at 0 K", "program": "dft", "known_error": "In our tests of r²SCAN on nine mostly stiff crystals without moments, the gap's dE/d ln V was on average 1.0 eV from the measured one and its dE/dP 7 meV per GPa, though a soft crystal's error per GPa can be many times that."}, "notes": ["Its molecules, chains or layers are only weakly bound to one another, so the modulus, and any slope per GPa, is rough.", "The remaining notes are on the crystal's structure and ground state.", "The gap in r²SCAN+rVV10 is typically 20 to 30% too narrow, by our tests."], "caution": "Some of these results are doubtful; see the notes after them.", "structure": {"cell": {"a": 3.719, "b": 8.299, "c": 17.045, "beta": 100.04}, "sites": [["Cd", "2a", 0, 0, 0], ["C", "4e", 0.0055, -0.0156, 0.1921], ["C", "4e", 0.1967, 0.015, 0.6875], ["N", "4e", 0.0484, 0.5577, 0.2448], ["N", "4e", 0.0828, 0.567, 0.6329], ["N", "4e", 0.2319, 0.5729, 0.1242], ["N", "4e", 0.3088, 0.1674, 0.6929], ["H", "4e", 0.1769, 0.6928, 0.1237], ["H", "4e", 0.2251, 0.2406, 0.7339], ["H", "4e", 0.3491, 0.5266, 0.0801], ["H", "4e", 0.3931, 0.2199, 0.6453], ["Cl", "4e", 0.4782, 0.7221, 0.4754]], "relaxed_in": "r²SCAN+rVV10", "starting_structure": "a measured one from the Crystallography Open Database"}, "values": {"gap_slope_with_pressure_meV_per_GPa": 18.4, "gap_slope_with_log_volume_eV": -0.33, "least_direct_gap_slope_with_log_volume_eV": -0.76, "hydrostatic_bulk_modulus_GPa": 17.7}, "ground_state": {"method": "r²SCAN+rVV10", "program": "dft", "energy_above_hull_meV_per_atom": 93, "band_gap_eV": 4.39, "magnetic_order": "none"}, "notes_on_the_results": {"notes": ["With 2% less and more volume (steps of 0.02 in ln V), and the shape and atoms relaxed, the pressure changes by +0.38 and −0.33 GPa, which is a bulk modulus of 17.7 GPa. Each 1% of volume changes a by 0.41%, b by 0.27% and c by 0.21%, and the angles too.", "The r²SCAN+rVV10 gap changes by +6 meV when squeezed and by −7 meV when stretched, so dE/d ln V is −0.33 eV and dE/dP is 18.4 meV per GPa.", "The least direct gap changes by +15 meV when squeezed and by −15 meV when stretched, so its dE/d ln V is −0.76 eV and its dE/dP is 42.9 meV per GPa.", "A slope of under 1 eV in the volume is within the method's error, so even its sign is unsure."]}, "run_times": {"this_property": ["r²SCAN+rVV10 relaxation in a fixed cell, 9 runs (46 atoms, 80 k-points): from 15 s (1 step) to 57 s (7 steps) on 16 vCPUs (AMD EPYC), summing to 4.8 min.", "r²SCAN+rVV10 single point with band energies, 3 runs (46 atoms, 20 k-points, bands at 47 k-points): 15 s each on 16 vCPUs (AMD EPYC), summing to 45 s.", "Together these used 89 vCPU-minutes."]}}